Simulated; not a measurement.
{"formula": "HfZrO4", "space_group": "P2_1", "property": "point defect", "of": {"defect": "F on O's site", "site": ["O", "2a", 0.428, 0.1387, 0.3662]}, "method": {"name": "HSE06 supercell at one k-point, with the atoms relaxed from where r²SCAN left them after a search in PBEsol, and corrected for its size, with r²SCAN's changes of energy in a larger supercell of 192 atoms", "program": "VASP 6.6.1, with our DFT code for the band gap and the permittivities, and pydefect 0.10.1 for the correction", "known_error": "Twenty donors' levels were 0.13 eV from measured ones on average, but the eight deeper than 0.1 eV were 0.3 off and the worst 1.2; those tests had no larger supercell and no relaxation in the hybrid."}, "notes": ["Only the nearest neighbours are listed, so longer bonds may be left out. An element's sites are numbered in the order in which the structure lists them.", "The remaining notes are on the crystal's structure and ground state.", "The gap in r²SCAN is typically 20 to 30% too narrow, by our tests."], "caution": "Some of these results are doubtful; see the notes after them.", "structure": {"cell": {"a": 5.051, "b": 5.078, "c": 5.267, "beta": 90.03}, "sites": [["Hf", "2a", 0.2324, 0, 0.032], ["Zr", "2a", 0.2341, 0.5011, 0.4687], ["O", "2a", 0.0367, 0.2498, 0.7327], ["O", "2a", 0.0386, 0.7501, 0.7709], ["O", "2a", 0.428, 0.1387, 0.3662], ["O", "2a", 0.4338, 0.6433, 0.133]], "relaxed_in": "r²SCAN", "starting_structure": "an ordered model of a disordered alloy, made by putting other elements into a structure from the Materials Project or the Crystallography Open Database and relaxing it with the learned potential PET-OMat"}, "values": {"host_band_gap_eV": 5.74, "stable_charges": [1, 0, -1], "transition_levels": [{"charges": "+1/0", "above_valence_band_eV": 5.23, "below_conduction_band_eV": 0.5}, {"charges": "0/-1", "above_valence_band_eV": 5.4, "below_conduction_band_eV": 0.34}], "capture_of_a_carrier": {"charge_before": 0, "captures": "hole", "zero_phonon_line_eV": 5.23, "relaxation_energy_eV": 0.88, "mean_phonon_energy_meV": 69, "huang_rhys_factor": 12.8, "classical_barrier_to_nonradiative_capture_eV": 5.34, "emission_peak_if_radiative_eV": 4.35, "emission_width_at_300_K_eV": 0.62}}, "ground_state": {"method": "r²SCAN", "program": "our DFT code", "energy_above_hull_meV_per_atom": 19, "magnetic_order": "none"}, "notes_on_the_results": {"notes": ["Charges from +1 to −1 were calculated, in a supercell of 96 atoms whose images lie 10.5 Å apart. There, at one mean-value k-point, away from Γ, VASP relaxed 44 defect structures with PBEsol, and then, with r²SCAN, the best at each charge that the defect held. A relaxation stops, often at its first step in the second functional, once it is predicted to gain under 4 meV more in the first or 8 meV in the second, and that gain is counted. One that runs out of steps may have up to 50 meV left. The size correction (after Kumagai and Oba) uses a static permittivity of 20 to 26 by axis. Each of three sites of O had its own search through the charges. The numbers here are for the site O3, on which the defect costs least in r²SCAN, to within 0.05 eV, at a charge of 0. Of the four sites that O has, only three were calculated.", "VASP then relaxed the perfect cell and four of the defect's structures in HSE06, on the same lattice. The perfect cell's atoms moved by up to 0.03 Å, which gained 0.05 eV, and the defect's structures were given the same moves beforehand. The valence-band top is the perfect cell's highest level, moved by r²SCAN's step from its k-point to the true top. The gap of 5.74 eV is HSE06's by our DFT code on r²SCAN's structure, plus the 0.03 eV by which relaxing widened it at the cell's k-point. These values leave out spin–orbit coupling, which narrows the ground state's gap by 0.03 eV.", "With r²SCAN, VASP also relaxed the states that are stable or nearly so in a larger supercell, of 192 atoms whose images lie 14.3 Å apart, and corrected them likewise. That changed their energies by +0.01 eV at +1, −0.01 eV at 0 and +0.01 eV at −1. HSE06 wasn't run in that cell, and its energies at those charges are given the same changes.", "As the Fermi level rises through the gap, the defect's charge goes from +1 to 0, then −1. (+1/0) lies 5.23 eV above the valence-band top and 0.50 eV below the conduction-band bottom. (0/−1) lies 5.40 eV above the valence-band top and 0.34 eV below the conduction-band bottom.", "Counting from the valence-band top, the study from r²SCAN's energies, in HSE06's gap of 5.71 eV on r²SCAN's structure, has (+1/0) at 4.94 eV; (0/−1) unsettled at 5.41 eV. That study's energy at a charge of 0 isn't plain r²SCAN's, whose self-interaction tends to spread a carrier. The trapped electron's energy is taken from its orbital, as calculated in the same structure without that carrier.", "At a charge of +1, it has 2 Zr at 2.16 to 2.29 Å, 1 Hf at 2.27 Å and 1 O at 2.48 Å, where O had 2 Zr at 2.04 to 2.14 Å, 1 Hf at 2.14 Å and 1 O at 2.53 Å. At a charge of 0, with one unpaired electron and 67% of the atoms' spin on one Zr, it has 2 Zr at 2.21 to 2.26 Å, 1 Hf at 2.25 Å and 3 O at 2.47 to 2.68 Å, where O had 2 Zr at 2.04 to 2.14 Å, 1 Hf at 2.14 Å and 3 O at 2.53 to 2.72 Å. At a charge of −1, it has 2 Zr at 2.16 Å, 1 Hf at 2.38 Å and 4 O at 2.47 to 2.60 Å, where O had 2 Zr at 2.04 to 2.14 Å, 1 Hf at 2.14 Å and 2 O at 2.53 to 2.71 Å, and lies 0.6 Å off the site.", "The defect's own relaxation in HSE06 gained 0.01 eV at +1, 0.02 eV at 0 and 0.02 eV at −1. With self-interaction taken out, the study in r²SCAN traps an electron 0.77 eV from the conduction-band bottom, at a charge of 0. Methods can differ by half an eV or more on such a carrier, even on one structure.", "At a charge of 0 the defect can capture a hole from the valence-band top, which frees 5.23 eV. The atoms then move, by 1.7 amu^½ Å in mass-weighted distance, and give 0.88 eV to phonons, so the emission peaks at 4.35 eV. Of that relaxation, 0.29 eV is the correction for the cell's size, mostly for the ions' polarisation beyond it. The motion and its forces are only those within the cell. By the forces that set off that motion, the phonons' mean energy is 69 meV, and so the Huang–Rhys factor is 13. That makes the band 0.58 eV wide at half its height in the cold, and 0.62 eV at 300 K. The two states' parabolas cross 5.3 eV up, which is the classical barrier to capture without light. Any error in HSE06's gap passes into these energies. Stiff modes rule the phonons' mean energy, so the Huang–Rhys factor is a lower bound. In our one test, HSE06 put the emission of C in GaN 0.6 eV too low.", "The levels on the other sites are only for information, and are from r²SCAN's energies in the first supercell, counted from HSE06's valence-band top. On O1 it costs 0.37 eV more in mid-gap, and has (+1/0) at 4.95 eV; (0/−1) unsettled at 5.03 eV. On O2 it costs 0.39 eV more in mid-gap, and has (+1/0) at 5.06 eV; (0/−1) unsettled at 5.27 eV.", "The charge 0 is stable by only 0.08 eV, which is within this method's error, so it may not be stable at all. In the study in r²SCAN, the last electron at a charge of −1 is bound hardly more deeply, if at all, than one that traps itself in the perfect crystal, which gains 0.38 eV with its self-interaction avoided. So it may belong or pass to the host, and that charge may not be stable. HSE06 often makes so wide a gap too narrow, by a few tenths of an eV or, in the widest, by over 2 eV, so levels may lie further from one edge or both than is given, and one just inside the true gap may be missed."]}, "run_times": {"this_property": ["Our DFT code, r²SCAN single point (12 atoms, 90 k-points): 17 s on 4 vCPUs (Intel Xeon Platinum 8488C).", "Our DFT code, HSE06 single point with band energies (12 atoms, 36 k-points, bands at 9 k-points): 2.0 min on 16 vCPUs (AMD EPYC).", "Our DFT code, r²SCAN single point with band energies (12 atoms, 128 k-points, bands at 4 k-points): 21 s on 4 vCPUs (Intel Xeon).", "Our DFT code, r²SCAN DFPT Γ-point phonons, permittivity and Born charges with their ground state (12 atoms, 90 k-points, 90-point k-mesh for the density and further k-points of its own for the field's response): 1.8 min on 4 vCPUs (Intel Xeon 6975P-C).", "pydefect, finite-size charge corrections, 68 runs: 2 to 5 s each on 4 vCPUs, summing to 3.2 min.", "Its runs, timed or not, include those on the perfect crystal, and the semilocal search for the defect's structures."]}}